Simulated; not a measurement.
{"formula": "Ba3InS4Cl", "space_group": "I4/mcm", "property": "an insulator's optical gap, which is its quasiparticle gap less the exciton's binding", "method": {"name": "G₀W₀ with the Bethe–Salpeter equation, starting from the crystal as relaxed in r²SCAN+rVV10", "program": "dft", "as_run": ["Optical gap by G₀W₀ and the Bethe–Salpeter equation, in the DFT code, from r²SCAN's states on its structure from r²SCAN+rVV10. Spin–orbit coupling, phonons and the ions' screening are left out."], "by_quantity": ["optical gap: G₀W₀ and the Bethe–Salpeter equation, for the lowest exciton, which may be dark or indirect; estimated for the indirect exciton, with the direct one at 4.35 eV"], "in_general": "The lowest singlet exciton's binding energy is taken off G₀W₀'s gap from r²SCAN, which copper can make 1 eV too low. Spin–orbit coupling, phonons and the ions' screening are left out. The result missed 45 measured optical gaps above 3 eV by 0.4 eV on average, against HSE06's 0.8. It was 0.3 eV too high in d⁰ and f⁰ oxides under 5 eV, probably partly because our basis is incomplete, and averaged 0.3 too low above 5 eV. The DFT code calculates the quasiparticle levels and solves the equation. Our own scripts extrapolate both in k-points and basis, subtract the binding from the gap, and use the Wannier–Mott formula for an exciton that is too wide.", "caveats": ["No parameter was fitted to measurement, but r²SCAN is G₀W₀'s usual start here because it came nearest to measured gaps in tests, which may have included this crystal."]}, "notes": ["Optical gap by G₀W₀ and the Bethe–Salpeter equation, in the DFT code, from r²SCAN's states on its structure from r²SCAN+rVV10. Spin–orbit coupling, phonons and the ions' screening are left out."], "structure": {"cell": {"a": 8.335, "c": 14.435}, "sites": [["Ba", "4a", 0, 0, 0.25], ["Ba", "8h", 0.1533, 0.6533, 0], ["In", "4b", 0, 0.5, 0.25], ["S", "16l", 0.1597, 0.6597, 0.3574], ["Cl", "4c", 0, 0, 0]], "relaxed_in": "r²SCAN+rVV10", "starting_structure": "a measured one from the Crystallography Open Database"}, "values": {"optical_gap_by_G₀W₀_and_the_Bethe–Salpeter_equation_in_eV": "4.21 (estimated for the indirect exciton, with the direct one at 4.35 eV)", "energy_of_the_lowest_direct_exciton_by_G₀W₀_and_the_Bethe–Salpeter_equation_in_eV": 4.35, "excess_of_the_least_direct_gap_over_the_band_gap_by_G₀W₀_before_the_exciton_in_eV": 0.14, "binding_energy_of_the_exciton_that_the_optical_gap_counts_in_eV": 0.31, "band_gap_by_G₀W₀_before_the_exciton_in_eV": 4.52, "is_found_to_have_a_dark_or_weak_lowest_exciton_with_no_bright_line_within_0.4_eV_(counted_as_no_if_its_brightness_isn't_calculated)": false}, "notes_on_the_results": {"notes": ["Band gap by G₀W₀: 4.52 eV, indirect, from Γ to the zone-boundary point k = (0, 0, 1). The least direct gap is 4.66 eV, at the zone-boundary point k = (0, 0, 1). Here k is in the reciprocal axes of the conventional cell.", "On r²SCAN's bands, all moved by one shift, the equation binds the lowest singlet exciton by 0.32 eV below the least direct gap, with an electronic permittivity of 4.25 in the random-phase approximation, after numerical corrections to the 0.38 and 0.33 eV that meshes of 32 and 64 k-points give. On G₀W₀'s own levels, by a run on a coarse mesh, that becomes 0.31 eV.", "The lowest singlet (2 states alike) is dark, with an oscillator strength under 0.0001 per nm³. It sets the optical gap all the same, since it can still absorb a little, by itself or with a phonon. Where the first bright line lies isn't settled.", "Optical gap: 4.21 eV, with a numerical error of about 0.07 eV. That is an estimate of the indirect exciton's energy. Only the direct exciton is calculated, which lies at 4.35 eV, and the indirect one is taken to be bound as strongly. A compact exciton gains less from an indirect gap, so the real edge may lie somewhat higher. Light makes an indirect exciton only with a phonon, so absorption begins weakly.", "Spin–orbit coupling changes r²SCAN's gap by under 0.02 eV, which isn't included."], "on_the_method": {"caveats": ["Optical gap: 4.21 eV, with a numerical error of about 0.07 eV. That is an estimate of the indirect exciton's energy."], "uncertainty_of_the_calculation": {"optical gap": "0.07 eV"}}}, "run_times": {"this_calculation": ["G₀W₀@r²SCAN quasiparticle energies with their ground state, 3 runs (18 atoms): from 33 s (9 k-points, 1,213 bands, 100 eV screening cutoff) to 55 s (16 k-points, 1,213 bands, 100 eV screening cutoff) on 16 vCPUs (Intel Xeon), summing to 2.1 min.", "G₀W₀@r²SCAN quasiparticle energies with their ground state, 2 runs (18 atoms, 1 k-point): 21 s (1,213 bands, 100 eV screening cutoff) and 37 s (1,307 bands, 105 eV screening cutoff) on 4 vCPUs (AMD EPYC).", "G₀W₀@r²SCAN quasiparticle energies with their ground state (18 atoms, 1 k-point, 4,856 bands, 260 eV screening cutoff): 59 s on 60 vCPUs (AMD EPYC).", "r²SCAN+rVV10 single point with band energies (18 atoms, 16 k-points, bands at 4 k-points): 10 s on 4 vCPUs (AMD EPYC).", "r²SCAN single point, 2 runs (18 atoms): 8 s (16 k-points) and 17 s (75 k-points) on 4 vCPUs (AMD EPYC).", "r²SCAN single point with band energies, 2 runs (18 atoms): 9 s (75 k-points, bands at 53 k-points) and 10 s (16 k-points, bands at 38 k-points) on 16 vCPUs (AMD EPYC).", "r²SCAN single point with band energies, 4 runs (18 atoms): from 13 s (75 k-points, bands at 6 k-points) to 16 s (75 k-points, bands at 1 k-point) on 4 vCPUs (AMD EPYC), summing to 59 s.", "r²SCAN DFPT permittivity and Born charges with their ground state (18 atoms, 3×3×3 k-mesh, 6×6×6 k-mesh for the field's response in a reduced basis): 4.5 min on 16 vCPUs (Intel Xeon).", "BSE@r²SCAN singlet and triplet excitons with their ground state and RPA screening, 5 runs (18 atoms): from 27 s (16 k-points, 17 valence and 10 conduction bands, 403 empty bands in the screening, 50 eV screening cutoff) to 6.4 min (4×4×4 k-mesh, 17 valence and 10 conduction bands, 403 empty bands in the screening, 50 eV screening cutoff) on 16 vCPUs, summing to 17 min.", "BSE@G₀W₀@r²SCAN singlet exciton with its quasiparticle energies and ground state (18 atoms, 32 k-points, 17 valence and 10 conduction bands, 1,139 empty bands in the screening, 100 eV screening cutoff): 20 min on 16 vCPUs (AMD EPYC).", "r²SCAN+SOC single point with band energies (18 atoms, 16 k-points, with a search for the band edges over many further k-points): 45 s on 16 vCPUs (AMD EPYC).", "Together these used 13 vCPU-hours."]}}